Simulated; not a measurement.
{"formula": "V3Mo2Ru", "space_group": "P4/mmm", "property": "plasma frequency and Fermi velocity", "method": {"name": "r²SCAN", "program": "The DFT code and BoltzTraP2 26.3.1", "known_error": "In our tests on 28 metals, its plasma frequencies missed the measured ones by 13% in the median and were mostly too high, most of all in the magnets Fe and FeSn, at 1.7 and 2.6 times the measured."}, "notes": ["BoltzTraP2 interpolated the bands from 10406 irreducible k-points. The sums over the Fermi surface are at 300 K, without spin–orbit coupling. The plasma frequency is Drude's, unscreened. All electrons are taken to have one mean free path λ, which isn't calculated. Correlations that make electrons heavier are left out."], "caution": "The crystal's structure or ground state is in some doubt; see the notes after the results.", "structure": {"cell": {"a": 3.03, "c": 9.142}, "sites": [["V", "1a", 0, 0, 0], ["V", "2g", 0, 0, 0.3343], ["Mo", "2h", 0.5, 0.5, 0.1691], ["Ru", "1d", 0.5, 0.5, 0.5]], "relaxed_in": "r²SCAN", "starting_structure": "a calculated one from the Alexandria database"}, "values": {"plasma_frequency_eV": 6.11, "rms_fermi_velocity_1e5_m_per_s": 5.67, "resistivity_times_mean_free_path_1e-16_ohm_m2": 7.87, "lowest_plasma_frequency_eV": 5.6, "highest_plasma_frequency_eV": 6.35, "resistivity_times_mean_free_path_along_best_axis_1e-16_ohm_m2": 7.44, "resistivity_times_mean_free_path_along_worst_axis_1e-16_ohm_m2": 8.89}, "ground_state": {"method": "r²SCAN", "program": "dft", "energy_above_hull_meV_per_atom": 25, "magnetic_order": "none"}, "notes_on_the_results": {"notes": ["The plasma frequency is 6.35 eV in the ab plane and 5.60 along c, with a root mean square of 6.11. On their own k-mesh, these sums have 0.62 states per eV and atom at the Fermi level.", "The resistivity times λ is 7.44 × 10⁻¹⁶ Ω m² in the ab plane and 8.89 along c, with a harmonic mean of 7.87.", "The remaining notes are on the crystal's structure and ground state.", "Another structure of this formula, one from Alexandria in space group Cmmm, lies 22 meV per atom below the crystal."]}, "run_times": {"this_property": ["r²SCAN single point with band energies, 7 runs (6 atoms, 486 k-points): from 7 s (bands at 98 k-points) to 39 s (bands at 320 k-points) on 4 vCPUs (AMD EPYC), summing to 2.7 min.", "r²SCAN single point with band energies, 10 runs (6 atoms, 486 k-points): from 6 s (bands at 544 k-points) to 29 s (bands at 1,898 k-points) on 16 vCPUs, summing to 2.6 min.", "BoltzTraP2, band interpolation and Boltzmann transport, 4 runs (6 atoms, 6 bands): from 6 s (98 irreducible k-points) to 17 s (1,416 irreducible k-points) on 4 vCPUs (AMD EPYC), summing to 37 s.", "BoltzTraP2, band interpolation and Boltzmann transport, 2 runs (6 atoms, 6 bands): 75 s (3,795 irreducible k-points) and 11 min (10,406 irreducible k-points) on 32 vCPUs.", "Together these used 7.4 vCPU-hours."]}}